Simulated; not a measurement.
{"formula": "C7H5KOS", "space_group": "C2/c", "property": "Seebeck coefficient against doping and temperature", "of": {"carriers": "electrons"}, "method": {"name": "Boltzmann equation at a constant relaxation time, on HSE06's bands with spin–orbit coupling, as our own script fitted them to its levels and r²SCAN's", "program": "The DFT code and BoltzTraP2 26.3.1", "known_error": "In our only tests with gaps over 1 eV in r²SCAN, on three oxides and TiCoSb, whose gaps reach 2.2 eV, it fell short of all 14 measured coefficients, typically by a third."}, "notes": ["BoltzTraP2 interpolated the bands from 58 k-points that symmetry leaves distinct, and misses further points near the edges by about 2 meV.", "Each mass is that of one parabolic band with as many electrons and the same conductivity or Seebeck coefficient.", "The values without an axis are for grains of all orientations side by side. In so low a symmetry the axes are the conductivity's principal ones, which are found anew at each doping and temperature.", "While one sign of carrier conducts, the coefficient depends on how the relaxation time changes with energy, and not on its length. The second set of values has scattering in proportion to the density of states, which in doped crystals missed measurements by more, nearly always falling short, and sometimes had the wrong sign.", "The highest power factor is sought among the dopings of 10¹⁷ to 10²¹ per cm³ that give the coefficient the carriers' own sign, and leave the Fermi level within 0.5 eV of the gap.", "Doping only moves the Fermi level in the static crystal's bands, which is crude at 10²¹ per cm³. Phonon drag and polarons are left out, and whether the crystal can be so doped or so heated isn't calculated.", "The remaining notes are on the crystal's structure and ground state.", "The gap in r²SCAN+rVV10 is typically 20 to 30% too narrow, by our tests."], "structure": {"cell": {"a": 30.821, "b": 4.013, "c": 11.699, "beta": 98.32}, "sites": [["K", "8f", 0.0409, 0.1399, 0.1361], ["H", "8f", 0.1144, 0.4316, 0.7409], ["H", "8f", 0.1514, 0.0906, 0.5675], ["H", "8f", 0.1844, 0.4027, 0.1803], ["H", "8f", 0.2228, 0.0669, 1.0094], ["H", "8f", 0.2395, 0.087, 0.3149], ["C", "8f", 0.0861, 0.4291, 0.4501], ["C", "8f", 0.1281, 0.3371, 0.4079], ["C", "8f", 0.1377, 0.4236, 0.2989], ["C", "8f", 0.1592, 0.1586, 0.4831], ["C", "8f", 0.1775, 0.3322, 0.2654], ["C", "8f", 0.199, 0.0702, 0.45], ["C", "8f", 0.2083, 0.1563, 0.3409], ["O", "8f", 0.0819, 0.3536, 0.551], ["S", "8f", 0.0451, 0.3681, 0.8594]], "relaxed_in": "r²SCAN+rVV10", "starting_structure": "a measured one from the Crystallography Open Database"}, "values": {"net_doping_per_cm3": [1e+18, 1e+19, 1e+20, 1e+21], "seebeck_coefficient_microvolt_per_K": {"300 K": [-558, -360, -170, -57], "600 K": [-654, -456, -262, -102], "900 K": [-710, -512, -315, -133]}, "seebeck_coefficient_with_scattering_by_density_of_states_microvolt_per_K": {"300 K": [-506, -308, -117, 16], "600 K": [-590, -392, -196, -29], "900 K": [-647, -448, -252, -71]}, "seebeck_coefficient_by_axis_microvolt_per_K": {"best conducting": {"300 K": [-548, -350, -154, -59], "600 K": [-672, -474, -280, -112], "900 K": [-725, -527, -330, -145]}, "second": {"300 K": [-570, -373, -187, -24], "600 K": [-626, -428, -232, -71], "900 K": [-680, -482, -286, -105]}, "third": {"300 K": [-561, -364, -176, -94], "600 K": [-677, -480, -287, -124], "900 K": [-727, -529, -332, -142]}}, "conductivity_over_relaxation_time_1e18_per_ohm_m_s": {"300 K": [0.014, 0.14, 1.3, 6.0], "600 K": [0.0085, 0.085, 0.8, 5.1], "900 K": [0.0057, 0.057, 0.55, 4.1]}, "conductivity_over_relaxation_time_by_axis_1e18_per_ohm_m_s": {"best conducting": {"300 K": [0.02, 0.2, 1.8, 9.2], "600 K": [0.011, 0.11, 1.0, 7.4], "900 K": [0.0078, 0.078, 0.76, 6.1]}, "second": {"300 K": [0.015, 0.15, 1.4, 5.1], "600 K": [0.01, 0.1, 0.94, 4.6], "900 K": [0.0061, 0.06, 0.57, 3.7]}, "third": {"300 K": [0.0066, 0.065, 0.6, 3.8], "600 K": [0.0045, 0.045, 0.43, 3.4], "900 K": [0.0034, 0.033, 0.33, 2.7]}}, "fermi_level_above_the_conduction_band_bottom_eV": {"300 K": [-0.11, -0.05, 0.02, 0.14], "600 K": [-0.29, -0.17, -0.04, 0.11], "900 K": [-0.49, -0.31, -0.13, 0.08]}, "conductivity_mass_in_electron_masses": {"300 K": [2.0, 2.0, 2.2, 4.7], "600 K": [3.3, 3.3, 3.5, 5.5], "900 K": [4.9, 4.9, 5.1, 6.8]}, "seebeck_mass_in_electron_masses": {"300 K": [1.7, 1.6, 1.6, 1.9], "600 K": [1.7, 1.7, 1.7, 1.9], "900 K": [1.8, 1.8, 1.8, 1.7]}, "highest_power_factor_over_relaxation_time_1e10_W_per_m_K2_s": {"300 K": 3.7, "600 K": 6.7, "900 K": 8.2}, "doping_at_that_power_factor_per_cm3": {"300 K": 1e+20, "600 K": 3e+20, "900 K": 5e+20}, "seebeck_coefficient_at_that_power_factor_microvolt_per_K": {"300 K": -173, "600 K": -174, "900 K": -184}, "gap_of_these_bands_eV": 3.49}, "ground_state": {"method": "r²SCAN+rVV10", "program": "dft", "energy_above_hull_meV_per_atom": 159, "magnetic_order": "none"}, "notes_on_the_results": {"notes": ["The bands are r²SCAN's, corrected by a fit to HSE06's own levels at 48 k-points. Near the edges the fit misses a point that is left out of it by about 9 meV, on average.", "The bands have a gap of 3.49 eV, against a gap of 2.62 eV in r²SCAN with spin–orbit coupling.", "Within 0.3 eV of their bottom, the conduction bands have minima at the zone-boundary point k = (1, 0, 0) (one valley), at the zone-boundary point k = (0.5, 0.5, 0) (one valley, 0.17 eV higher), at Γ (one valley, 0.18 eV higher) and at the zone-boundary point k = (0, 0, 0.5) (one valley, 0.24 eV higher). Here k is in the reciprocal axes of the conventional cell. Near the valence band's top the fit misses one of HSE06's own levels by 40 meV. Valleys with a barrier of under 15 meV between them count as one.", "The remaining notes are on the crystal's structure and ground state.", "Its volume ends 5% smaller than in the measured structure from which it began. The calculation leaves out thermal and zero-point expansion."]}, "run_times": {"this_property": ["r²SCAN single point, 2 runs (60 atoms): 10 s (20 k-points) and 17 s (60 k-points) on 16 vCPUs (AMD EPYC).", "r²SCAN single point with band energies, 2 runs (60 atoms, 20 k-points): 14 s (bands at 13 k-points) and 17 s (bands at 29 k-points) on 16 vCPUs (AMD EPYC).", "r²SCAN+SOC single point with band energies, 3 runs (60 atoms, 20 k-points): from 32 s (bands at 6 k-points) to 4.8 min (bands at 70 k-points) on 16 vCPUs (Intel Xeon), summing to 7.6 min.", "Gaussian-process model of a hybrid's correction to the bands, 4 runs: 1 to 2 s each on 4 vCPUs, summing to 7 s.", "HSE06+SOC single point with band energies, 7 runs (60 atoms, 10 k-points, bands at 6 k-points, light settings): 8.8 to 20 min each on 8 vCPUs (Intel Xeon), summing to 90 min.", "BoltzTraP2, band interpolation and Boltzmann transport (60 atoms, 20 bands, 58 irreducible k-points): 3 s on 4 vCPUs (Intel Xeon).", "BoltzTraP2, band interpolation and search for valleys (60 atoms, 20 bands, 58 irreducible k-points): 2 s on 4 vCPUs (Intel Xeon).", "Together these used 14 vCPU-hours."]}}